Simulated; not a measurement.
{"subject": "A step of wet etching: the Si–N bond of Si(OPO(OH)₂)(OH)₂–NHSiH₃, attacked in water by HF with H₃PO₄, with 3 further water molecules", "context": "The cluster is a free molecule that stands for one site of nitride in phosphoric acid, with no lattice to hold it. The etchant is met in hot phosphoric acid with a fluoride. Clusters and etchants are crossed systematically, so this needn't be a workable etch, and one step's rate isn't a film's etch rate.", "cluster_smiles": "O=P(O)(O)O[Si:1](O)(O)[NH:2][SiH3]", "etchant_smiles": "[FH:3].OP(O)(O)=O", "numbered_atoms": "1 is the centre, 2 leaves it, and 3 or an atom like it attacks. Protons on N, O, S and halogens are free to move, so the names are of the starting forms.", "total_charge": 0, "method": {"search": "A learned potential (OrbMol-v2), with a correction for the solvent that we fitted to DFT, searched at random for the complexes, intermediates and saddles, with protons passing directly or by way of the other molecules. It kept only paths on which the named etchant breaks the named bond, though a water may bind the centre too, and which leave the cluster's other bonds whole. So an attack by another of the molecules, on another bond or on a capping group may be faster. Most of that search ran on a quicker network that we taught to copy the potential, which then refined the lowest. All structures are closed shells, so no path by way of radicals, or of the solid's own electrons and holes, was searched.", "structures_and_vibrations": "B3LYP-D4 in PySCF, in a C-PCM continuum of water with SMD's radii (but at least 2 Å for metals), then converged the lowest candidates, followed each saddle downhill to both its ends by relaxations in short steps, and gave the vibrations, by differences of its forces. Its basis is def2-SVP on H to F, and def2-TZVP on heavier atoms without the main groups' f functions, with diffuse functions on N, chalcogens and halogens. Every structure, vibration and energy here is from DFT or beyond. ", "energies": "Final energies are single points by PySCF, in the def2-TZVPD basis with density fitting, in SMD's continuum of water at 25 °C, with SMD18's radii for Br and I and at least 2 Å for each metal. Elements past Kr have def2's scalar-relativistic core potentials, and there is no other relativity, no spin–orbit coupling and no counterpoise correction. The second continuum is C-PCM, with 1.2 times the van der Waals radii (1.32 Å for H, and at least 2.4 Å for metals) and no surface tensions. The values in a vacuum are on the same structures. There most ions with two or more negative charges don't bind their last electrons, which only the basis holds in. CCSD(T) is a composite estimate of its basis limit in a vacuum, with ωB97M-V's solvation energy added: Hartree–Fock in quadruple zeta, MP2's correlation extrapolated from triple and quadruple zeta (both by PySCF), and Psi4's DLPNO-CCSD(T) less its local MP2 in triple zeta, with its normal cut-offs, but for a tight one on pairs and looser ones on triples. The bases are jun-cc-pV(n+d)Z for H, B to F and Al to Cl, cc-pwCVnZ for the d block, and aug-cc-pwCVnZ less its highest diffuse shell for the heavier p block, with core potentials from Cu on. The d block's outer cores and the heavier p block's d shells are correlated, and other cores are frozen. On 14 small reactions of ours, the local approximation was 0.014 eV (0.6% of their mean size) from canonical CCSD(T) on average, and at most 0.04 eV (3%), and bound every complex a little too weakly.", "charges_and_bond_orders": "Charges, Wiberg's bond orders (both in intrinsic atomic orbitals) and frontier levels are ωB97M-V's in SMD. Atoms are numbered by their lines in that point's own structure, and angles are in degrees.", "free_energies": "A free energy adds to each method's energy the zero-point and thermal terms of a rigid rotor and harmonic oscillator, with Grimme's free-rotor entropy for soft modes, at 1 mol/L. Each state is the lowest arrangement that was found for it, with no symmetry number or entropy of conformers, so values are for one bond. Changes of conformer and of hydrogen bonds, the moves of protons away from an intermediate's centre or within the reactants' and products' complexes, and a metal's uptake of water are all taken to be fast.", "barriers_and_rates": "The barrier is the largest rise in free energy along the path, from the separate reactants, their complex, or any intermediate that is reached before that rise's top. B3LYP-D4, with estimated thermal terms, judges which minima off the path are so reached. But where such a minimum seemed deep enough to raise the barrier, and its way in lay within about 30 kJ/mol of that top, ωB97M-V at 25 °C settles it for all methods. Every method's barrier is along the path that is lowest by ωB97M-V, which needn't be its own lowest. Rates are Eyring's, with no tunnelling or recrossing. The continuum is that of pure water at 25 °C at every temperature, which is a rough stand-in for a hot or concentrated bath, and its own entropy is counted in the energy. Bringing molecules together costs a gas's entropy here, so a barrier from the separate reactants probably grows too fast with temperature, by roughly 15 kJ/mol in 100 K, and these rates give no reliable activation energy. One sort of minimum off the path doesn't count towards the barrier: one with another of the molecules on its centre, if breaking the named bond from there was found to be clearly easier than returning to the path."}, "known_errors": "These calculations missed their check against measurements, in every method. On 31 measured rates of molecules in water, ωB97M-V's barriers are 13 kJ/mol (17%) off on average, which is over a hundredfold in rate. It orders 49 of 53 clearly different pairs of molecules' rates rightly, but its differences are about as far off as the measured ones are large. Against 19 etch rates of Si, Ge and their compounds, each taken as one site's barrier, it's 27 kJ/mol (30%) off, and orders only 16 of 21 clear pairs rightly, so it doesn't predict selectivities. Its 22 activation energies are 30 kJ/mol (51%) too low on average. No molecule tested an oxidation, fluoride's attack on Si, or any bond of Si or Ge but Si–O, and nothing tested HfO₂, ZrO₂, a low-k film or any III–V compound but AlN. For Si–N bonds, ωB97M-V's barriers are 38 kJ/mol (40%) too low on average against six etch rates of silicon nitride, and they wrongly make it faster than silica in dilute HF. In our own tests, three new searches in place of the one, with an earlier and less thorough way of following them up, moved 102 barriers by 4 kJ/mol (6%) on average, 13 of them by over 10, and by at most 26. Converging and vibrating the structures again in a triple-zeta basis on every atom moved 21 smaller cases' barriers by 1.2 kJ/mol (1.4%) on average, and by at most 4. The forces leave out the grid's response. Adding it, on a finer grid, moved 34 structures' free energies by 0.3 kJ/mol on average (0.4% of a typical barrier), and by at most 3.", "separate_reactants": {"about": "The zero of every level is the cluster alone at 1 mol/L, and the etchant together with its waters at 1 mol/L, each in the continuum. That leaves out the coming together of HF and H₃PO₄ from a dilute bath, whose free energy is +3 kJ/mol by ωB97M-V at 1 mol/L, from three waters round each.", "cluster": {"centre": "Si6", "centre's_charge": 1.92, "centre's_neighbours": [{"atoms": "Si6–N9", "group": "NH(Si), which leaves", "length_ang": 1.685, "bond_order": 0.82, "charge": -1.21, "hydrogen_bonds_accepted": 0}, {"atoms": "Si6–O5", "group": "O(P)", "length_ang": 1.676, "bond_order": 0.62, "charge": -0.97, "hydrogen_bonds_accepted": 0, "angle_from_the_leaving_atom": 114}, {"atoms": "Si6–O7", "group": "OH", "length_ang": 1.639, "bond_order": 0.74, "charge": -0.89, "hydrogen_bonds_accepted": 1, "angle_from_the_leaving_atom": 113}, {"atoms": "Si6–O8", "group": "OH", "length_ang": 1.624, "bond_order": 0.79, "charge": -0.9, "hydrogen_bonds_accepted": 0, "angle_from_the_leaving_atom": 107}], "highest_filled_eV": -10.214, "lowest_empty_eV": 0.597}, "etchant_with_its_waters": {"molecules": "H₃PO₄ + HF + 3 H₂O", "highest_filled_eV": -11.449}}, "mechanism": "associative: the centre takes a new group, and the bond breaks afterwards", "lowest_path_found": [{"point": "the reactants' complex", "molecules": "Si₂H₈PNO₆ + H₃PO₄ + HF + 3 H₂O", "free_energy_at_25_C_kJ_per_mol": {"ωB97M-V": 3.8, "PBE0-D3(BJ)": -14.6, "r²SCAN-D4": -13.9, "LC-ωPBE-D3(BJ)": -5.6, "ωB97M-V in C-PCM": 10.0}, "energy_without_thermal_terms_by_ωB97M-V_kJ_per_mol": -68.6, "centre": "Si6", "centre's_charge": 1.93, "centre's_neighbours": [{"atoms": "Si6–N9", "group": "NH₂(Si), which leaves", "length_ang": 1.829, "bond_order": 0.54, "charge": -0.97, "hydrogen_bonds_accepted": 0}, {"atoms": "Si6–O5", "group": "O(P)", "length_ang": 1.634, "bond_order": 0.71, "charge": -0.98, "hydrogen_bonds_accepted": 0, "angle_from_the_leaving_atom": 103}, {"atoms": "Si6–O7", "group": "OH", "length_ang": 1.595, "bond_order": 0.86, "charge": -0.92, "hydrogen_bonds_accepted": 0, "angle_from_the_leaving_atom": 110}, {"atoms": "Si6–O8", "group": "OH", "length_ang": 1.601, "bond_order": 0.83, "charge": -0.92, "hydrogen_bonds_accepted": 0, "angle_from_the_leaving_atom": 106}]}, {"point": "saddle 1", "what": "Between the two ends of its descents, Si6–O16 forms.", "unstable_mode_per_cm": "83i", "that_mode_mostly_changes": ["Si6–O16"], "free_energy_at_25_C_kJ_per_mol": {"ωB97M-V": 19.3, "PBE0-D3(BJ)": 15.9, "r²SCAN-D4": 12.6, "LC-ωPBE-D3(BJ)": 15.9, "ωB97M-V in C-PCM": 21.9}, "energy_without_thermal_terms_by_ωB97M-V_kJ_per_mol": -44.5, "centre": "Si6", "centre's_charge": 1.9, "centre's_neighbours": [{"atoms": "Si6–N9", "group": "NH₂(Si), which leaves", "length_ang": 1.844, "bond_order": 0.55, "charge": -0.95, "hydrogen_bonds_accepted": 0}, {"atoms": "Si6–O5", "group": "O(P)", "length_ang": 1.629, "bond_order": 0.71, "charge": -0.97, "hydrogen_bonds_accepted": 0, "angle_from_the_leaving_atom": 100}, {"atoms": "Si6–O7", "group": "OH", "length_ang": 1.62, "bond_order": 0.78, "charge": -0.89, "hydrogen_bonds_accepted": 1, "angle_from_the_leaving_atom": 102}, {"atoms": "Si6–O8", "group": "OH", "length_ang": 1.618, "bond_order": 0.8, "charge": -0.89, "hydrogen_bonds_accepted": 0, "angle_from_the_leaving_atom": 97}, {"atoms": "Si6–O16", "group": "O(P)", "length_ang": 2.525, "bond_order": 0.14, "charge": -1.04, "hydrogen_bonds_accepted": 0, "angle_from_the_leaving_atom": 174}]}, {"point": "intermediate 1", "what": "an adduct", "molecules": "Si₂H₁₁P₂NO₁₀ + HF + 3 H₂O", "free_energy_at_25_C_kJ_per_mol": {"ωB97M-V": -12.6, "PBE0-D3(BJ)": -19.7, "r²SCAN-D4": -20.6, "LC-ωPBE-D3(BJ)": -21.1, "ωB97M-V in C-PCM": -7.0}, "energy_without_thermal_terms_by_ωB97M-V_kJ_per_mol": -89.1, "centre": "Si6", "centre's_charge": 1.87, "centre's_neighbours": [{"atoms": "Si6–N9", "group": "NH₂(Si), which leaves", "length_ang": 1.975, "bond_order": 0.43, "charge": -0.93, "hydrogen_bonds_accepted": 0}, {"atoms": "Si6–O5", "group": "O(P)", "length_ang": 1.681, "bond_order": 0.61, "charge": -0.97, "hydrogen_bonds_accepted": 0, "angle_from_the_leaving_atom": 87}, {"atoms": "Si6–O7", "group": "OH", "length_ang": 1.653, "bond_order": 0.73, "charge": -0.88, "hydrogen_bonds_accepted": 1, "angle_from_the_leaving_atom": 92}, {"atoms": "Si6–O8", "group": "OH", "length_ang": 1.65, "bond_order": 0.74, "charge": -0.89, "hydrogen_bonds_accepted": 0, "angle_from_the_leaving_atom": 86}, {"atoms": "Si6–O16", "group": "O(P)", "length_ang": 1.783, "bond_order": 0.52, "charge": -0.97, "hydrogen_bonds_accepted": 0, "angle_from_the_leaving_atom": 177}]}, {"point": "saddle 2", "what": "Between the two ends of its descents, Si6–F11 forms and H37 moves from F11 to O4.", "unstable_mode_per_cm": "74i", "that_mode_mostly_changes": ["Si6–F11"], "free_energy_at_25_C_kJ_per_mol": {"ωB97M-V": 17.3, "PBE0-D3(BJ)": 12.7, "r²SCAN-D4": 4.6, "LC-ωPBE-D3(BJ)": 10.4, "ωB97M-V in C-PCM": 21.0}, "energy_without_thermal_terms_by_ωB97M-V_kJ_per_mol": -61.0, "centre": "Si6", "centre's_charge": 1.84, "centre's_neighbours": [{"atoms": "Si6–N9", "group": "NH₂(Si), which leaves", "length_ang": 1.935, "bond_order": 0.47, "charge": -0.93, "hydrogen_bonds_accepted": 0}, {"atoms": "Si6–O5", "group": "O(P)", "length_ang": 1.73, "bond_order": 0.57, "charge": -0.96, "hydrogen_bonds_accepted": 0, "angle_from_the_leaving_atom": 85}, {"atoms": "Si6–O7", "group": "OH", "length_ang": 1.665, "bond_order": 0.68, "charge": -0.88, "hydrogen_bonds_accepted": 1, "angle_from_the_leaving_atom": 99}, {"atoms": "Si6–O8", "group": "OH", "length_ang": 1.71, "bond_order": 0.65, "charge": -0.88, "hydrogen_bonds_accepted": 1, "angle_from_the_leaving_atom": 89}, {"atoms": "Si6–F11", "group": "FH", "length_ang": 2.544, "bond_order": 0.1, "charge": -0.57, "hydrogen_bonds_accepted": 0, "angle_from_the_leaving_atom": 76}, {"atoms": "Si6–O15", "group": "O(P)", "length_ang": 1.733, "bond_order": 0.57, "charge": -0.97, "hydrogen_bonds_accepted": 0, "angle_from_the_leaving_atom": 157}], "other_changing_bonds": [{"atoms": "O4–H37", "length_ang": 1.308, "bond_order": 0.33}, {"atoms": "F11–H37", "length_ang": 1.065, "bond_order": 0.48}]}, {"point": "intermediate 2", "what": "an adduct", "molecules": "Si₂H₁₂P₂NO₁₀F + 3 H₂O", "free_energy_at_25_C_kJ_per_mol": {"ωB97M-V": -44.1, "PBE0-D3(BJ)": -43.8, "r²SCAN-D4": -54.7, "LC-ωPBE-D3(BJ)": -50.3, "ωB97M-V in C-PCM": -45.6}, "energy_without_thermal_terms_by_ωB97M-V_kJ_per_mol": -126.5, "centre": "Si6", "centre's_charge": 1.84, "centre's_neighbours": [{"atoms": "Si6–N9", "group": "NH₂(Si), which leaves", "length_ang": 1.976, "bond_order": 0.42, "charge": -0.93, "hydrogen_bonds_accepted": 0}, {"atoms": "Si6–O5", "group": "O(P)", "length_ang": 1.826, "bond_order": 0.47, "charge": -0.95, "hydrogen_bonds_accepted": 0, "angle_from_the_leaving_atom": 178}, {"atoms": "Si6–O7", "group": "OH", "length_ang": 1.74, "bond_order": 0.58, "charge": -0.88, "hydrogen_bonds_accepted": 1, "angle_from_the_leaving_atom": 89}, {"atoms": "Si6–O8", "group": "OH", "length_ang": 1.741, "bond_order": 0.59, "charge": -0.88, "hydrogen_bonds_accepted": 1, "angle_from_the_leaving_atom": 89}, {"atoms": "Si6–F11", "group": "F", "length_ang": 1.688, "bond_order": 0.52, "charge": -0.64, "hydrogen_bonds_accepted": 0, "angle_from_the_leaving_atom": 89}, {"atoms": "Si6–O15", "group": "O(P)", "length_ang": 1.793, "bond_order": 0.47, "charge": -0.97, "hydrogen_bonds_accepted": 0, "angle_from_the_leaving_atom": 88}]}, {"point": "saddle 3", "what": "Between the two ends of its descents, Si6–O15 breaks.", "unstable_mode_per_cm": "61i", "that_mode_mostly_changes": ["Si6–O15"], "free_energy_at_25_C_kJ_per_mol": {"ωB97M-V": 8.4, "PBE0-D3(BJ)": 3.6, "r²SCAN-D4": -4.6, "LC-ωPBE-D3(BJ)": 3.2, "ωB97M-V in C-PCM": 15.8}, "energy_without_thermal_terms_by_ωB97M-V_kJ_per_mol": -74.9, "centre": "Si6", "centre's_charge": 1.89, "centre's_neighbours": [{"atoms": "Si6–N9", "group": "NH₂(Si), which leaves", "length_ang": 1.863, "bond_order": 0.52, "charge": -0.94, "hydrogen_bonds_accepted": 0}, {"atoms": "Si6–O5", "group": "O(P)", "length_ang": 1.695, "bond_order": 0.61, "charge": -0.96, "hydrogen_bonds_accepted": 0, "angle_from_the_leaving_atom": 102}, {"atoms": "Si6–O7", "group": "OH", "length_ang": 1.715, "bond_order": 0.61, "charge": -0.86, "hydrogen_bonds_accepted": 1, "angle_from_the_leaving_atom": 95}, {"atoms": "Si6–O8", "group": "OH", "length_ang": 1.69, "bond_order": 0.69, "charge": -0.86, "hydrogen_bonds_accepted": 1, "angle_from_the_leaving_atom": 107}, {"atoms": "Si6–F11", "group": "F", "length_ang": 1.698, "bond_order": 0.52, "charge": -0.6, "hydrogen_bonds_accepted": 1, "angle_from_the_leaving_atom": 91}, {"atoms": "Si6–O15", "group": "O(P)", "length_ang": 2.929, "bond_order": 0.06, "charge": -1.01, "hydrogen_bonds_accepted": 1, "angle_from_the_leaving_atom": 173}]}, {"point": "intermediate 3", "what": "an adduct", "molecules": "Si₂H₈PNO₆F⁻ + H₃PO₄ + H₃O⁺ + 2 H₂O", "free_energy_at_25_C_kJ_per_mol": {"ωB97M-V": -42.1, "PBE0-D3(BJ)": -50.7, "r²SCAN-D4": -56.6, "LC-ωPBE-D3(BJ)": -46.4, "ωB97M-V in C-PCM": -34.6}, "energy_without_thermal_terms_by_ωB97M-V_kJ_per_mol": -127.4, "centre": "Si6", "centre's_charge": 1.91, "centre's_neighbours": [{"atoms": "Si6–N9", "group": "NH₂(Si), which leaves", "length_ang": 1.97, "bond_order": 0.43, "charge": -0.94, "hydrogen_bonds_accepted": 0}, {"atoms": "Si6–O5", "group": "O(P)", "length_ang": 1.677, "bond_order": 0.63, "charge": -0.98, "hydrogen_bonds_accepted": 0, "angle_from_the_leaving_atom": 90}, {"atoms": "Si6–O7", "group": "OH", "length_ang": 1.655, "bond_order": 0.73, "charge": -0.9, "hydrogen_bonds_accepted": 0, "angle_from_the_leaving_atom": 86}, {"atoms": "Si6–O8", "group": "OH", "length_ang": 1.659, "bond_order": 0.71, "charge": -0.87, "hydrogen_bonds_accepted": 1, "angle_from_the_leaving_atom": 87}, {"atoms": "Si6–F11", "group": "F", "length_ang": 1.713, "bond_order": 0.5, "charge": -0.6, "hydrogen_bonds_accepted": 1, "angle_from_the_leaving_atom": 179}]}, {"point": "saddle 4", "what": "Between the two ends of its descents, Si6–N9 breaks.", "unstable_mode_per_cm": "168i", "that_mode_mostly_changes": ["Si6–N9"], "free_energy_at_25_C_kJ_per_mol": {"ωB97M-V": -10.7, "PBE0-D3(BJ)": -21.6, "r²SCAN-D4": -31.6, "LC-ωPBE-D3(BJ)": -14.3, "ωB97M-V in C-PCM": 8.2}, "energy_without_thermal_terms_by_ωB97M-V_kJ_per_mol": -94.8, "centre": "Si6", "centre's_charge": 1.95, "centre's_neighbours": [{"atoms": "Si6–N9", "group": "NH₂(Si), which leaves", "length_ang": 2.462, "bond_order": 0.2, "charge": -0.98, "hydrogen_bonds_accepted": 0}, {"atoms": "Si6–O5", "group": "O(P)", "length_ang": 1.647, "bond_order": 0.66, "charge": -0.97, "hydrogen_bonds_accepted": 0, "angle_from_the_leaving_atom": 83}, {"atoms": "Si6–O7", "group": "OH", "length_ang": 1.634, "bond_order": 0.78, "charge": -0.89, "hydrogen_bonds_accepted": 0, "angle_from_the_leaving_atom": 84}, {"atoms": "Si6–O8", "group": "OH", "length_ang": 1.633, "bond_order": 0.75, "charge": -0.89, "hydrogen_bonds_accepted": 1, "angle_from_the_leaving_atom": 83}, {"atoms": "Si6–F11", "group": "F", "length_ang": 1.638, "bond_order": 0.57, "charge": -0.61, "hydrogen_bonds_accepted": 0, "angle_from_the_leaving_atom": 179}]}, {"point": "the products' complex", "molecules": "SiH₃PO₆F⁻ + H₃PO₄ + SiH₆N⁺ + 3 H₂O", "free_energy_at_25_C_kJ_per_mol": {"ωB97M-V": -86.7, "PBE0-D3(BJ)": -98.9, "r²SCAN-D4": -102.1, "LC-ωPBE-D3(BJ)": -89.0, "ωB97M-V in C-PCM": -88.0}, "energy_without_thermal_terms_by_ωB97M-V_kJ_per_mol": -159.3, "centre": "Si6", "centre's_charge": 2.0, "centre's_neighbours": [{"atoms": "Si6–N9", "group": "NH₃(Si), which leaves", "length_ang": 4.314, "bond_order": 0, "charge": -0.8, "hydrogen_bonds_accepted": 0}, {"atoms": "Si6–O5", "group": "O(P)", "length_ang": 1.646, "bond_order": 0.67, "charge": -0.99, "hydrogen_bonds_accepted": 0}, {"atoms": "Si6–O7", "group": "OH", "length_ang": 1.607, "bond_order": 0.82, "charge": -0.94, "hydrogen_bonds_accepted": 0}, {"atoms": "Si6–O8", "group": "OH", "length_ang": 1.61, "bond_order": 0.81, "charge": -0.93, "hydrogen_bonds_accepted": 0}, {"atoms": "Si6–F11", "group": "F", "length_ang": 1.605, "bond_order": 0.62, "charge": -0.59, "hydrogen_bonds_accepted": 0}]}], "another_path": {"mechanism": "associative: the centre takes a new group, and the bond breaks afterwards", "points": ["the reactants' complex", {"point": "saddle 5", "what": "Between the two ends of its descents, Si6–F11 forms.", "unstable_mode_per_cm": "158i", "that_mode_mostly_changes": ["Si6–F11"], "free_energy_at_25_C_kJ_per_mol": {"ωB97M-V": 23.9, "PBE0-D3(BJ)": 11.8, "r²SCAN-D4": 4.3, "LC-ωPBE-D3(BJ)": 18.6, "ωB97M-V in C-PCM": 29.1}, "energy_without_thermal_terms_by_ωB97M-V_kJ_per_mol": -50.1, "centre": "Si6", "centre's_charge": 1.91, "centre's_neighbours": [{"atoms": "Si6–N9", "group": "NH₂(Si), which leaves", "length_ang": 1.854, "bond_order": 0.53, "charge": -0.95, "hydrogen_bonds_accepted": 0}, {"atoms": "Si6–O5", "group": "O(P)", "length_ang": 1.628, "bond_order": 0.71, "charge": -0.97, "hydrogen_bonds_accepted": 0, "angle_from_the_leaving_atom": 101}, {"atoms": "Si6–O7", "group": "OH", "length_ang": 1.618, "bond_order": 0.8, "charge": -0.89, "hydrogen_bonds_accepted": 0, "angle_from_the_leaving_atom": 96}, {"atoms": "Si6–O8", "group": "OH", "length_ang": 1.612, "bond_order": 0.8, "charge": -0.9, "hydrogen_bonds_accepted": 1, "angle_from_the_leaving_atom": 103}, {"atoms": "Si6–F11", "group": "F", "length_ang": 2.458, "bond_order": 0.13, "charge": -0.6, "hydrogen_bonds_accepted": 1, "angle_from_the_leaving_atom": 171}]}, "intermediate 3", "saddle 4", "the products' complex"], "barrier_at_25_C_kJ_per_mol": {"ωB97M-V": 31.3, "PBE0-D3(BJ)": 29.1, "r²SCAN-D4": 25.0, "LC-ωPBE-D3(BJ)": 32.1, "ωB97M-V in C-PCM": 42.8}}, "other_minima": [{"point": "intermediate 4", "what": "an adduct", "molecules": "Si₂H₁₂P₂NO₁₀F + 3 H₂O", "free_energy_at_25_C_kJ_per_mol": {"ωB97M-V": -55.3, "PBE0-D3(BJ)": -53.6, "r²SCAN-D4": -62.6, "LC-ωPBE-D3(BJ)": -61.6, "ωB97M-V in C-PCM": -52.4}, "energy_without_thermal_terms_by_ωB97M-V_kJ_per_mol": -143.7, "centre": "Si6", "centre's_charge": 1.85, "centre's_neighbours": [{"atoms": "Si6–N9", "group": "NH₂(Si), which leaves", "length_ang": 1.959, "bond_order": 0.44, "charge": -0.93, "hydrogen_bonds_accepted": 0}, {"atoms": "Si6–O5", "group": "O(P)", "length_ang": 1.764, "bond_order": 0.53, "charge": -0.97, "hydrogen_bonds_accepted": 0, "angle_from_the_leaving_atom": 172}, {"atoms": "Si6–O7", "group": "OH₂", "length_ang": 1.879, "bond_order": 0.42, "charge": -0.69, "hydrogen_bonds_accepted": 0, "angle_from_the_leaving_atom": 84}, {"atoms": "Si6–O8", "group": "OH", "length_ang": 1.716, "bond_order": 0.62, "charge": -0.88, "hydrogen_bonds_accepted": 1, "angle_from_the_leaving_atom": 91}, {"atoms": "Si6–F11", "group": "F", "length_ang": 1.676, "bond_order": 0.53, "charge": -0.63, "hydrogen_bonds_accepted": 0, "angle_from_the_leaving_atom": 88}, {"atoms": "Si6–O15", "group": "O(P)", "length_ang": 1.766, "bond_order": 0.5, "charge": -0.97, "hydrogen_bonds_accepted": 0, "angle_from_the_leaving_atom": 87}]}], "net_reaction": {"about": "That bond's reaction with the neutral reagent, between separate molecules in the continuum with no explicit water, each at 1 mol/L but for water, which is pure. Against eight measured equilibria, ωB97M-V's net reactions are 28 kJ/mol (109%) too favourable for the four in which HF replaces a borate's OH, and 6 (47%) off on average for the rest. Against the NBS tables (Wagman et al., J. Phys. Chem. Ref. Data 11, Suppl. 2, 1982), ωB97M-V in SMD hydrates a lone HF 14 kJ/mol (43%) too weakly, and a water 4 kJ/mol (16%) too strongly, which by itself makes the side with HF too high.", "smiles": "F + O=P(O)(O)O[Si](O)(O)N[SiH3] >> N[SiH3] + O=P(O)(O)O[Si](O)(O)F", "free_energy_at_25_C_kJ_per_mol": {"ωB97M-V": -62.4, "PBE0-D3(BJ)": -58.3, "r²SCAN-D4": -68.1, "LC-ωPBE-D3(BJ)": -56.4, "CCSD(T)": -63.2, "ωB97M-V in C-PCM": -62.5}, "energy_without_thermal_terms_by_ωB97M-V_kJ_per_mol": -48.9}, "other_saddles_or_held_points": {"about": "These are the structures' own B3LYP-D4 energies, with no thermal terms, above the reactants' complex. None is on the paths above.", "list": [{"between": ["intermediate 4", "intermediate 2"], "is_a_saddle": true, "energy_kJ_per_mol": -16.6, "changing_bonds_ang": ["O–H 1.38", "O–H 1.30", "O–H 1.13", "O–H 1.09"]}, {"between": ["intermediate 3", "an adduct"], "is_a_saddle": true, "energy_kJ_per_mol": 14.4, "changing_bonds_ang": ["N–H 1.32", "O–H 1.21"]}, {"between": ["intermediate 3", "an adduct"], "is_a_saddle": true, "energy_kJ_per_mol": 15.9, "changing_bonds_ang": ["O–H 1.04", "N–H 1.34", "O–H 1.18", "O–H 1.48"]}, {"between": ["the reactants' complex", "an adduct"], "is_a_saddle": true, "energy_kJ_per_mol": 42.7, "changing_bonds_ang": ["Si–F 2.27", "F–H 1.29", "O–H 1.09"]}, {"between": ["the reactants' complex", "an adduct"], "is_a_saddle": true, "energy_kJ_per_mol": 53.0, "changing_bonds_ang": ["O–H 1.35", "Si–F 2.19", "O–H 1.48", "F–H 1.43", "O–H 1.04", "O–H 1.10", "O–H 1.04"]}]}, "starts_in_the_search": 9056, "series": ["Si(OH)₂R–NHSiH₃, in which what changes is the group R on the centre", "Si(OPO(OH)₂)(OH)₂–NHSiH₃ with each etchant"], "structures_ang": {"the separate cluster": ["O -1.229 -2.379 0.938", "P -1.022 -1.959 -0.573", "O -1.813 -2.811 -1.470", "O 0.541 -1.938 -0.850", "O -1.355 -0.430 -0.660", "Si -0.827 0.918 0.184", "O -0.561 0.235 1.651", "O -2.023 2.013 0.113", "N 0.556 1.636 -0.457", "Si 2.231 1.179 -0.323", "H -0.925 -1.688 1.571", "H 0.982 -2.806 -0.837", "H -0.129 0.725 2.366", "H -2.939 1.748 0.288", "H 0.372 2.398 -1.115", "H 2.731 0.523 -1.558", "H 3.053 2.390 -0.082", "H 2.358 0.244 0.815"], "the reactants' complex": ["O -1.362 -0.442 0.727", "P -1.789 0.674 -0.217", "O -2.589 1.769 0.416", "O -2.547 0.120 -1.473", "O -0.436 1.283 -0.835", "Si 1.176 1.203 -0.581", "O 2.007 1.401 -1.928", "O 1.719 2.175 0.570", "N 1.419 -0.500 0.043", "Si 2.858 -0.819 1.138", "F 0.538 -2.685 -1.635", "O 0.521 2.411 2.875", "P -0.707 1.755 3.396", "O -0.754 0.202 3.170", "O -0.757 1.946 4.960", "O -2.047 2.363 2.859", "O 0.923 0.646 -4.167", "O -0.989 -1.094 -3.194", "O -1.114 -2.975 0.035", "H -2.282 2.153 1.882", "H -1.322 -2.037 0.317", "H 1.626 1.100 -2.817", "H 1.246 2.266 1.453", "H 0.538 -0.728 0.553", "H 2.968 -2.287 1.226", "H 4.020 -0.202 0.474", "H 2.526 -0.192 2.427", "H 1.406 -1.179 -0.744", "H -1.976 -0.384 -2.142", "H -0.996 -0.095 2.228", "H -1.526 1.554 5.411", "H 0.218 0.004 -3.909", "H 1.526 0.148 -4.741", "H -0.424 -1.734 -2.702", "H -1.467 -1.617 -3.856", "H -0.218 -2.862 -0.884", "H -1.933 -3.341 -0.336"], "saddle 1": ["O 1.275 -1.162 -2.592", "P 1.830 -0.870 -1.235", "O 2.094 0.689 -1.127", "O 3.051 -1.662 -0.836", "O 0.712 -1.165 -0.123", "Si -0.386 -0.417 0.820", "O -0.790 1.084 0.365", "O -1.488 -1.386 1.500", "N 0.625 -0.108 2.330", "Si -0.208 0.577 3.820", "F 4.412 -1.130 1.067", "O -3.475 -0.256 -3.037", "P -2.090 -0.184 -2.327", "O -1.049 -0.554 -3.437", "O -1.955 1.355 -1.996", "O -1.932 -1.003 -1.090", "O 2.977 1.171 1.340", "O 0.405 2.959 1.706", "O -4.094 -2.438 -4.272", "H 2.481 0.985 -0.251", "H 3.827 -1.369 0.252", "H -0.347 1.870 0.817", "H -2.191 -1.691 0.902", "H 1.067 -1.001 2.597", "H 0.791 1.409 4.512", "H -0.596 -0.603 4.615", "H -1.378 1.340 3.359", "H 3.658 0.468 1.422", "H -3.698 -1.129 -3.514", "H -0.111 -0.791 -3.088", "H -1.521 1.462 -1.102", "H -3.301 -2.897 -4.595", "H 3.387 1.997 1.637", "H -0.125 3.754 1.879", "H 1.223 3.279 1.294", "H -4.524 -3.073 -3.676", "H 1.443 0.493 2.067"], "intermediate 1": ["O 0.124 -1.995 -3.020", "P 0.951 -1.303 -1.894", "O 1.057 0.194 -2.290", "O 2.259 -2.016 -1.737", "O 0.158 -1.378 -0.550", "Si -1.064 -0.644 0.341", "O -1.388 0.953 0.063", "O -1.750 -1.554 1.534", "N 0.314 -0.195 1.683", "Si -0.242 0.235 3.354", "F 3.394 -2.250 0.378", "O -4.481 -0.957 -2.138", "P -2.945 -0.577 -2.123", "O -2.248 -1.053 -3.355", "O -2.997 0.988 -1.977", "O -2.327 -1.126 -0.821", "O 3.635 0.392 1.131", "O 0.171 3.062 0.666", "O 2.200 1.771 -0.726", "H 1.544 0.849 -1.614", "H 2.906 -2.163 -0.508", "H -0.817 1.705 0.363", "H -2.578 -1.999 1.298", "H 0.930 -1.016 1.743", "H 0.813 1.082 3.952", "H -0.399 -1.020 4.109", "H -1.504 0.989 3.231", "H 3.553 -0.567 0.947", "H -4.687 -1.817 -2.545", "H -0.810 -1.623 -3.195", "H -2.416 1.261 -1.203", "H 2.722 1.275 -0.043", "H 3.281 0.508 2.026", "H 0.370 3.306 1.585", "H -0.173 3.872 0.256", "H 1.518 2.275 -0.225", "H 0.927 0.537 1.303"], "saddle 2": ["O -1.999 -1.732 -0.180", "P -2.059 -0.272 0.147", "O -3.389 0.361 -0.473", "O -2.000 0.047 1.647", "O -0.986 0.615 -0.569", "Si 0.683 0.974 -0.288", "O 1.250 0.642 -1.818", "O 2.116 1.543 0.451", "N 0.144 2.813 -0.555", "Si -1.171 3.167 -1.762", "F -0.291 1.650 1.963", "O 1.454 -1.298 2.834", "P 1.805 -1.419 1.314", "O 3.222 -0.742 1.175", "O 0.796 -0.557 0.517", "O 1.809 -2.827 0.817", "O 0.761 -1.773 -2.979", "O -1.003 -1.813 3.367", "O -0.045 -3.131 -0.975", "H -4.179 -0.195 -0.361", "H -1.256 -2.708 3.092", "H 1.590 -2.100 -3.361", "H 2.032 2.153 1.199", "H -0.156 3.162 0.366", "H -2.463 3.045 -1.070", "H -1.028 2.258 -2.910", "H -0.942 4.568 -2.184", "H -0.834 -2.563 -0.624", "H 0.487 -1.549 3.074", "H 3.094 0.228 0.960", "H 0.986 3.360 -0.775", "H 2.155 0.931 -2.007", "H 0.306 -2.629 -1.806", "H 0.974 -0.883 -2.598", "H -1.461 -1.203 2.736", "H 0.691 -3.076 -0.275", "H -1.093 0.952 1.908"], "intermediate 2": ["O -2.643 0.526 -2.560", "P -1.685 -0.520 -1.945", "O -1.303 -1.430 -3.143", "O -2.482 -1.327 -0.877", "O -0.419 0.060 -1.338", "Si 0.118 1.221 -0.036", "O 1.731 1.200 -0.688", "O -1.466 1.284 0.684", "N 0.760 2.444 1.377", "Si 1.504 1.744 2.864", "F -0.297 2.560 -0.978", "O 1.072 -2.102 2.494", "P 0.401 -1.660 1.123", "O -1.022 -2.113 1.036", "O 0.598 -0.141 1.027", "O 1.292 -2.376 0.057", "O -3.464 2.157 -0.815", "O 3.174 -0.971 -0.798", "O 0.330 -3.261 -2.431", "H -0.651 -2.192 -2.895", "H -1.920 -1.672 -0.083", "H 2.134 -1.835 -0.274", "H -1.687 0.544 1.265", "H 1.429 3.086 0.936", "H 1.908 2.897 3.705", "H 2.697 0.971 2.482", "H 0.486 0.951 3.575", "H 2.686 -0.088 -0.770", "H 0.634 -1.760 3.294", "H -2.771 1.902 -0.136", "H -0.037 3.034 1.643", "H 1.832 1.784 -1.453", "H -3.047 1.216 -1.884", "H -4.317 1.889 -0.438", "H 3.905 -0.891 -0.165", "H 0.629 -3.011 -1.527", "H -0.109 -4.120 -2.328"], "saddle 3": ["O -3.083 -0.606 -0.172", "P -2.046 0.229 0.491", "O -2.641 1.660 0.743", "O -1.564 -0.342 1.862", "O -0.773 0.354 -0.401", "Si 0.826 0.841 -0.680", "O 1.082 -0.681 -1.429", "O 2.458 0.896 -0.247", "N 0.652 1.794 -2.272", "Si -1.001 1.783 -3.075", "F 0.553 2.244 0.237", "O 2.360 -1.662 3.554", "P 1.824 -1.570 2.048", "O 3.121 -1.261 1.176", "O 0.920 -0.365 1.987", "O 1.244 -2.901 1.648", "O 0.195 -2.967 -0.659", "O -2.352 -3.140 -0.630", "O -1.119 3.170 2.221", "H -2.099 2.275 1.339", "H -2.664 -3.683 0.111", "H 0.463 -2.048 -1.014", "H 2.718 1.678 0.264", "H 0.935 2.772 -2.113", "H -1.915 2.463 -2.145", "H -1.341 0.373 -3.319", "H -0.825 2.537 -4.332", "H -1.319 4.118 2.170", "H 2.836 -2.483 3.764", "H 3.005 -0.443 0.613", "H 1.343 1.431 -2.945", "H 2.003 -0.860 -1.672", "H 0.581 -2.995 0.302", "H -0.834 -3.034 -0.622", "H -2.686 -2.220 -0.446", "H -0.323 3.044 1.670", "H -0.530 -0.400 1.973"], "intermediate 3": ["O -2.312 -1.457 -0.797", "P -1.626 -0.346 -1.536", "O -1.816 1.057 -1.005", "O -2.157 -0.453 -3.038", "O -0.078 -0.635 -1.657", "Si 1.406 -0.141 -1.053", "O 2.638 0.047 -2.142", "O 1.505 0.297 0.544", "N 0.951 1.738 -1.429", "Si 1.056 2.318 -3.136", "F 1.845 -1.764 -0.727", "O 0.053 1.915 1.902", "P -1.244 1.238 2.456", "O -1.035 -0.175 2.895", "O -1.671 2.088 3.715", "O -2.389 1.433 1.419", "O 1.567 -1.275 2.694", "O -1.594 -2.256 1.459", "O 0.686 -3.426 1.068", "H -2.154 1.272 0.419", "H 1.115 -2.971 0.311", "H 3.180 -0.739 -2.303", "H 0.649 1.313 1.332", "H -0.016 1.872 -1.085", "H 0.200 3.521 -3.235", "H 2.460 2.660 -3.425", "H 0.535 1.249 -4.009", "H 1.540 2.330 -0.831", "H -1.825 0.233 -3.642", "H -1.899 -1.911 0.519", "H -1.880 3.024 3.547", "H 0.687 -0.910 2.931", "H 1.651 -0.398 1.246", "H -1.391 -1.438 2.026", "H -0.720 -2.757 1.317", "H 1.374 -2.178 2.377", "H 0.709 -4.376 0.875"], "saddle 4": ["O -2.028 -1.204 -0.716", "P -1.180 -0.268 -1.547", "O -1.133 1.167 -1.124", "O -1.746 -0.412 -3.031", "O 0.282 -0.855 -1.672", "Si 1.757 -1.082 -0.975", "O 3.057 -0.982 -1.958", "O 1.866 -0.830 0.635", "N 1.847 1.376 -1.068", "Si 1.484 2.218 -2.576", "F 1.724 -2.719 -0.924", "O 1.088 1.298 1.898", "P -0.347 1.411 2.320", "O -1.025 0.095 2.697", "O -0.508 2.331 3.613", "O -1.217 2.163 1.238", "O -3.082 -0.577 1.449", "O 0.238 -2.100 2.242", "O -1.251 -3.390 0.656", "H -1.178 1.754 0.305", "H -1.516 -2.671 0.028", "H 3.471 -0.125 -2.122", "H 1.634 0.048 1.070", "H 1.170 1.600 -0.334", "H 2.793 2.477 -3.227", "H 0.674 1.370 -3.476", "H 0.782 3.502 -2.341", "H 2.763 1.640 -0.693", "H -1.309 0.161 -3.686", "H -0.376 -2.672 1.619", "H -0.047 3.186 3.564", "H -2.684 -0.804 0.500", "H -3.694 0.174 1.351", "H -0.285 -1.255 2.489", "H 0.971 -1.750 1.643", "H -2.263 -0.256 2.023", "H -0.733 -4.021 0.132"], "the products' complex": ["O -1.761 0.129 0.640", "P -1.251 -0.510 -0.627", "O -0.840 0.456 -1.718", "O -2.325 -1.537 -1.129", "O 0.018 -1.409 -0.249", "Si 1.596 -1.541 -0.699", "O 2.429 -0.207 -0.366", "O 1.779 -2.000 -2.232", "N -0.250 -0.145 2.942", "Si -0.095 -1.866 3.526", "F 2.138 -2.768 0.183", "O -0.725 4.846 -0.129", "P -0.314 3.366 0.264", "O -1.653 2.698 0.732", "O 0.769 3.347 1.284", "O 0.087 2.749 -1.112", "O 0.117 -0.780 -3.927", "O 2.043 1.086 1.900", "O -1.756 -2.712 -3.367", "H -0.291 1.823 -1.359", "H -2.105 -2.022 -1.999", "H 2.309 0.279 0.501", "H 0.670 0.283 2.670", "H -0.855 -0.069 2.082", "H 0.697 -2.572 2.507", "H 0.592 -1.794 4.829", "H -1.471 -2.382 3.641", "H 1.253 -1.550 -2.948", "H -0.651 5.491 0.596", "H -1.694 1.677 0.723", "H -1.302 -3.556 -3.219", "H -0.262 -0.151 -3.263", "H 0.374 -0.260 -4.703", "H -0.667 0.474 3.649", "H 2.832 1.269 2.433", "H -1.071 -2.110 -3.742", "H 1.632 1.969 1.688"], "saddle 5": ["O -2.536 -1.269 -0.122", "P -2.208 -0.197 -1.119", "O -2.319 1.230 -0.667", "O -3.146 -0.460 -2.380", "O -0.747 -0.445 -1.722", "Si 0.854 -0.404 -1.427", "O 1.803 -0.884 -2.646", "O 1.294 -0.695 0.097", "N 1.198 1.408 -1.614", "Si 2.952 1.960 -1.555", "F 0.593 -2.848 -1.494", "O 1.195 1.226 1.827", "P -0.008 2.105 1.917", "O -1.193 1.527 2.729", "O 0.420 3.450 2.631", "O -0.532 2.537 0.499", "O 0.417 -2.473 2.069", "O -1.789 -0.863 2.463", "O -1.066 -3.450 0.052", "H -1.314 1.993 0.075", "H -0.213 -3.174 -0.766", "H 1.832 -1.840 -2.811", "H 1.278 0.056 0.775", "H 0.787 1.722 -2.507", "H 3.635 1.078 -0.594", "H 3.464 1.818 -2.929", "H 2.913 3.364 -1.106", "H 0.656 1.932 -0.897", "H -3.081 0.208 -3.085", "H -1.434 0.489 2.604", "H -0.282 4.118 2.722", "H 0.914 -1.946 1.406", "H 1.075 -2.885 2.650", "H -0.976 -1.420 2.492", "H -2.129 -0.988 1.540", "H -1.710 -2.685 -0.018", "H -0.597 -3.295 0.913"], "intermediate 4": ["O -2.545 0.575 -2.606", "P -1.663 -0.525 -1.925", "O -1.166 -1.349 -3.161", "O -2.430 -1.354 -0.931", "O -0.404 0.106 -1.291", "Si 0.033 1.185 0.035", "O 1.779 1.196 -0.661", "O -1.526 1.296 0.741", "N 0.777 2.366 1.409", "Si 1.658 1.656 2.821", "F -0.236 2.552 -0.897", "O 0.844 -2.100 2.598", "P 0.350 -1.696 1.149", "O -1.181 -2.001 1.156", "O 0.564 -0.169 1.038", "O 1.134 -2.492 0.159", "O -3.531 2.162 -0.821", "O 3.015 -0.993 -1.043", "O 0.401 -3.242 -2.367", "H -0.556 -2.126 -2.894", "H -1.715 -1.758 0.297", "H 2.412 -1.642 -0.597", "H -1.782 0.569 1.324", "H 1.390 3.044 0.940", "H 2.132 2.810 3.620", "H 2.808 0.883 2.325", "H 0.705 0.860 3.614", "H 2.290 0.311 -0.809", "H 0.404 -1.640 3.335", "H -2.860 1.911 -0.130", "H -0.011 2.929 1.752", "H 1.877 1.733 -1.465", "H -3.005 1.210 -1.950", "H -4.386 1.857 -0.479", "H 3.845 -1.021 -0.544", "H 0.634 -3.005 -1.434", "H -0.053 -4.096 -2.309"]}, "run_times": ["search by a learned potential (OrbMol-v2) plus a model of solvation (37 atoms): 1,359 s on 32 vCPUs (AMD EPYC).", "convergence of saddles, with the descents to their ends, by B3LYP-D4 in C-PCM water, in PySCF, 10 runs (37 atoms): 1,042 to 2,747 s each on 16 vCPUs (AMD EPYC, Intel Xeon).", "relaxation of the lowest candidates by B3LYP-D4 in C-PCM water, in PySCF, 9 runs (37 atoms): 97 to 2,668 s each on 16 vCPUs (AMD EPYC, Intel Xeon).", "vibrations by B3LYP-D4 in C-PCM water, in PySCF, 24 runs (37 atoms): 992 to 3,037 s each on 32 vCPUs (AMD EPYC, Intel Xeon).", "def2-TZVPD single points in PySCF, in four functionals in SMD water, and in ωB97M-V also in C-PCM and a vacuum, 15 runs (37 atoms): 808 to 1,576 s each on 16 vCPUs (AMD EPYC, Intel Xeon).", "search by a learned potential (OrbMol-v2) plus a model of solvation, 3 runs (13 to 19 atoms): 104 to 689 s each on 16 vCPUs (AMD EPYC, Intel Xeon).", "relaxation of the lowest candidates by B3LYP-D4 in C-PCM water, in PySCF, 2 runs (18 to 19 atoms): 240 to 320 s each on 8 vCPUs (AMD EPYC).", "vibrations by B3LYP-D4 in C-PCM water, in PySCF, 3 runs (13 to 19 atoms): 157 to 299 s each on 16 vCPUs (AMD EPYC, Intel Xeon).", "search by a learned potential (OrbMol-v2) plus a model of solvation, 2 runs (2 to 7 atoms): 11 to 22 s each on 4 vCPUs (AMD EPYC).", "relaxation of the lowest candidates by B3LYP-D4 in C-PCM water, in PySCF, 3 runs (2 to 13 atoms): 12 to 359 s each on 4 vCPUs (AMD EPYC).", "vibrations by B3LYP-D4 in C-PCM water, in PySCF, 2 runs (2 to 7 atoms): 7 to 32 s each on 4 vCPUs (AMD EPYC).", "def2-TZVPD single points in PySCF, in four functionals in SMD water, and in ωB97M-V also in C-PCM and a vacuum, 5 runs (2 to 19 atoms): 11 to 383 s each on 4 vCPUs (AMD EPYC)."]}